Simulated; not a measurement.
{"formula": "MnSn2F6", "space_group": "C2/c", "property": "magnetic ordering temperature, exchange couplings and magnons", "method": {"name": "r²SCAN+U+rVV10 (U = 1.7 eV on Mn) fit to collinear orders' energies, with a classical Monte Carlo", "program": "The DFT code and UppASD 6.0.2", "known_error": "On oxides and fluorides with a U it was mostly too low, and came within a quarter of the measured ordering temperature for 7 of 9 in our first test but only 1 of 11 in a second, where it gave 0.1 to 2 times the measured one, and it was far too high for a ferromagnetic iodide."}, "notes": ["These values belong to the calculated collinear order, which may well not be the real one, and another order would have others.", "The couplings are from the energies of collinear orders, with the relaxed crystal held. 12 runs were made, in cells of up to 36 atoms. The k-meshes have 16 to 36 points.", "The model leaves out anisotropy, which can hold a collinear order against a small gain.", "The Curie–Weiss temperature is much rougher than an ordering temperature, and can have the wrong sign where couplings compete.", "A coupling's neighbours are the number of such pairs that an atom of its first site has, on average.", "With the same couplings, quantum spins S would have mean-field and Curie–Weiss temperatures (S + 1)/S times as large as these classical ones.", "With a U the couplings and magnons may still be too strong. Classical spins order too low, which can hide that in the temperature.", "The values leave out spin–orbit coupling.", "The remaining notes are on the crystal's structure and ground state.", "In our tests on five chlorides and bromides, the gap in r²SCAN with a U was up to 1.5 eV too narrow. We have tested no fluoride, whose gap may be several eV too narrow.", "r²SCAN+U+rVV10 can choose the wrong magnetic order, or give one to a crystal that really has none."], "caution": "Some of these results are doubtful; see the notes after them.", "values": {"curie_temperature_K": null, "mean_field_temperature_K": null, "curie_weiss_temperature_K": 0.85, "model_keeps_the_order": false, "magnon_bandwidth_meV": null, "mean_spins_with_what_they_induce_μB": {"Mn": 5.0}, "chief_couplings": [{"pair": "Mn–Mn", "distance_Å": 3.45, "neighbours": 2, "J_meV": 0.27}, {"pair": "Mn–Mn", "distance_Å": 5.28, "neighbours": 2, "J_meV": -0.08}, {"pair": "Mn–Mn", "distance_Å": 6.55, "neighbours": 2, "J_meV": -0.01}, {"pair": "Mn–Mn", "distance_Å": 7.19, "neighbours": 2, "J_meV": -0.07}]}, "structure": {"cell": {"a": 9.199, "b": 13.204, "c": 5.283, "beta": 100.57}, "sites": [["Mn", "4e", 0, 0.0842, 0.25], ["Sn", "8f", 0.1829, 0.3986, 0.0384], ["F", "8f", 0.1206, 0.4336, 0.6398], ["F", "8f", 0.1267, 0.1794, 0.0767], ["F", "8f", 0.1441, 0.0172, 0.5661]], "relaxed_in": "r²SCAN+U+rVV10 (U = 1.7 eV on Mn)", "starting_structure": "a calculated one from the Alexandria database"}, "ground_state": {"method": "r²SCAN+U+rVV10", "program": "dft", "energy_above_hull_meV_per_atom": 87, "magnetic_order": "ferromagnetic", "kind_of_order_is_decided_in_this_method": false}, "notes_on_the_results": {"notes": ["They are fitted to E = −Σ J e·e over pairs of unit vectors, so a positive J favours parallel spins. There are 4 couplings, out to 7.2 Å, which take in those of longer bonds. The fit misses the energies by 0.00 meV per spin, where those energies span 0.71 meV per spin. One of the orders lies 0.17 meV per spin below the calculated order.", "All of one atom's couplings add up to: Mn +0.22 meV.", "Cooled in UppASD, the model ends in a spiral with a period of about 13 Å, 0.17 meV per spin below this order. That gain is 60.6% of the cooled state's energy. In that state the Mn–Mn pairs at 6.55 Å that are parallel in this order have a mean cosine of −0.91, and the Mn–Mn pairs at 7.19 Å that are parallel in this order have a mean cosine of −1.00.", "In a classical Monte Carlo (UppASD) the cooled state orders at 0.90 K, against 2.1 K in mean field. Since that state isn't the collinear order that was calculated, neither of its temperatures is given as a value.", "The remaining notes are on the crystal's structure and ground state.", "The magnetic order is undecided, since the lowest states are too close to rank with confidence.", "The gap depends on the order: in r²SCAN+U+rVV10 and on the same k-points, another state, with opposed spins and no net moment, has a gap that is 0.15 eV wider."]}, "run_times": {"this_property": ["r²SCAN+U+rVV10 single point, 12 runs (spin-polarised): from 8 s (18 atoms, 36 k-points) to 39 s (36 atoms, 20 k-points) on 16 vCPUs, summing to 3.6 min.", "UppASD, classical Heisenberg Monte Carlo temperature scan with the model's ground state (2 spins and 8 couplings per cell, supercells of some thousands of spins): 68 s on 16 vCPUs (AMD EPYC).", "Together these used 75 vCPU-minutes."]}}